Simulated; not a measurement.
{"formula": "K5InO4", "space_group": "Pmmn", "property": "Bader charges", "method": {"name": "r²SCAN, with Bader's analysis of the density", "program": "our DFT code", "known_error": "In our tests on over 100 crystals, our DFT code's and VASP's mean charges of an element differed by 0.01 e in the median, and by about 0.3 e at most, in perchlorates, where our DFT code's match a calculation with all the electrons."}, "notes": ["A Bader charge is not an oxidation state: in a salt it's usually smaller, and in an alloy it also counts how the atoms share the space.", "Our own script averages the atoms' charges, and gives any maximum of the density on a bond between two like atoms of a non-metal or metalloid to those atoms.", "The remaining notes are on the crystal's structure and ground state.", "The gap of an oxide of Zn, Cd, In or tetravalent Sn in r²SCAN is often half the real one."], "caution": "The crystal's structure or ground state is in some doubt; see the notes after the results.", "structure": {"origin_choice": 2, "cell": {"a": 8.092, "b": 8.352, "c": 6.226}, "sites": [["K", "2a", 0.25, 0.25, 0.1678], ["K", "8g", 0.0127, 0.5588, 0.2599], ["In", "2b", 0.25, 0.75, 0.7865], ["O", "4e", 0.25, 0.5362, 0.9657], ["O", "4f", 0.5298, 0.25, 0.3905]], "relaxed_in": "r²SCAN", "starting_structure": "a calculated one from the Alexandria database"}, "values": {"mean_charges_e": {"K": 0.8, "In": 1.65, "O": -1.41}, "mean_basin_volumes_Å3": {"K": 21.0, "In": 17.7, "O": 20.6}}, "ground_state": {"method": "r²SCAN", "program": "our DFT code", "energy_above_hull_meV_per_atom": 13, "magnetic_order": "none"}, "notes_on_the_results": {"notes": ["The basins leave out 2% of the cell, where the density is under 0.001 electrons per bohr³.", "The remaining notes are on the crystal's structure and ground state.", "The crystal lies 13 meV per atom above another structure of this formula, one from the Materials Project in space group P-1."]}, "run_times": {"this_property": ["Our DFT code, r²SCAN single point with Bader charges (20 atoms, 96 k-points): 50 s on 4 vCPUs (Intel Xeon)."]}}